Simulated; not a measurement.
{"formula": "MnIn(BF4)F2", "space_group": "C2", "property": "surface energy and band edges", "of": {"face": "(0 1 0)", "terminations": ["half a plane of In, with 2 F at 0.61 Å beneath it as cut", "half a plane of In, with MnF2 at 1.51 Å beneath it as cut"]}, "method": {"name": "r²SCAN+U (U = 1.7 eV on Mn) on a slab", "program": "dft"}, "notes": ["The cut leaves half of one plane on each side, and a face that ends in a whole plane can have very different values.", "The cut breaks 6.1 Mn–F (2.37 Å) and 3.1 In–F (2.27 Å) bonds per nm², for the two new faces together.", "The slab's two sides differ, so its energy and stress are their means, and any pair of numbers is in the order of the terminations.", "With a U, the d or f electrons at a face may have several states, and no other was sought.", "The slab is bare and stoichiometric. A learned potential (PET-OMat) chose its cut.", "The remaining notes are on the crystal's structure and ground state.", "In our tests on five chlorides and bromides, the gap in r²SCAN with a U was up to 1.5 eV too narrow. We have tested no fluoride, whose gap may be several eV too narrow.", "r²SCAN+U can choose the wrong magnetic order, or give one to a crystal that really has none."], "caution": "Some of these results are doubtful; see the notes after them.", "structure": {"cell": {"a": 5.193, "b": 9.758, "c": 6.492, "beta": 103.93}, "sites": [["Mn", "2a", 0, 0, 0], ["In", "2b", 0, 0.6518, 0.5], ["B", "2a", 0, 0.3004, 0], ["F", "4c", 0.1141, 0.214, 0.8731], ["F", "4c", 0.1992, 0.3829, 0.1244], ["F", "4c", 0.2428, 0.4958, 0.7261]], "relaxed_in": "r²SCAN+U (U = 1.7 eV on Mn)", "starting_structure": "a calculated one from the Alexandria database", "slab": {"atoms": 90, "thickness_A": 24.4, "surface_cell": {"a": 7.27, "b": 9.24, "gamma": 103.1}}}, "values": {"mean_surface_energy_J_per_m2": null, "ionisation_energy_eV": null, "electron_affinity_eV": null}, "ground_state": {"method": "r²SCAN+U", "program": "dft", "energy_above_hull_meV_per_atom": 120, "magnetic_order": "ferromagnetic", "kind_of_order_is_decided_in_this_method": false}, "notes_on_the_results": {"notes": ["As cut, the slab has an electric field inside, from a polar cut or from charge that passes between its sides, and it wasn't relaxed. Another termination of this face needn't have one. Such a field tilts a slab's levels, and makes its energy depend on its thickness. So its figures are unreliable, and none is given as a value.", "The remaining notes are on the crystal's structure and ground state.", "The magnetic order is undecided, since the lowest states are too close to rank with confidence.", "The gap depends on the order: in r²SCAN+U and on the same k-points, another state, with opposed spins and no net moment, has a gap that is 0.08 eV wider."], "on_the_method": {"known_error": "None applies, since it gives no value."}}, "run_times": {"this_property": ["The learned potential PET-OMat, first guess at the structure, which DFT may not use (9 atoms): 9 s on 4 vCPUs (AMD EPYC).", "The learned potential PET-OMat, screening and relaxations of candidate slabs, 5 runs (at most 96 atoms): from 1.7 min (1 face) to 6.8 min (13 faces) on 16 vCPUs (AMD EPYC), summing to 14 min.", "r²SCAN+U single point, 18 runs (spin-polarised): from 12 s (18 atoms, 48 k-points) to 63 min (108 atoms, 30 k-points, cell with vacuum) on 16 vCPUs, summing to 2.6 h.", "r²SCAN+U single point, 3 runs (9 atoms, spin-polarised): from 28 s (108 k-points) to 31 s (72 k-points) on 4 vCPUs (Intel Xeon), summing to 89 s.", "r²SCAN+U relaxation in a fixed cell, 2 runs (8 k-points, spin-polarised, cell with vacuum): 74 s (36 atoms, 7 steps) and 5.0 min (54 atoms, 12 steps) on 16 vCPUs (Intel Xeon).", "r²SCAN+U single point with band energies (54 atoms, 12 k-points, bands at 18 k-points, spin-polarised, cell with vacuum): 2.2 min on 16 vCPUs (Intel Xeon).", "r²SCAN+U single point with band energies, 2 runs (9 atoms, bands at 1 k-point, spin-polarised): 18 s (36 k-points) and 19 s (48 k-points) on 4 vCPUs (Intel Xeon).", "HSE06 single point with band energies (9 atoms, 36 k-points, bands at 2 k-points, spin-polarised): 39 s on 16 vCPUs (Intel Xeon).", "Together these used 48 vCPU-hours.", "These runs were for 6 cuts of its faces together."]}}